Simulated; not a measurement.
{"formula": "Na2Tl3GaBr6", "space_group": "C2/m", "property": "electric field gradients and quadrupole couplings", "method": {"name": "r²SCAN+rVV10", "program": "dft", "known_error": "In our tests on 74 crystals, 83 quadrupole couplings of various elements lay typically 10% from the measured ones, and within 25% four times in five, though small ones can be far off."}, "notes": ["The gradients are for atoms at rest. Vzz is the tensor's principal value of largest size. A coupling is the size of eQVzz/h, for the isotope's tabulated quadrupole moment Q (Stone, IAEA, INDC(NDS)-0833, 2021). A site's number counts its element's sites in the structure's order.", "Spin–orbit coupling is left out, which can move the gradients at and beside Tl. In our tests it moved some heavy elements' by next to nothing, and Bi's in Bi₂Se₃ by over half.", "We haven't compared a gradient at Tl1 and Tl2 with measurement, so the known error doesn't cover it.", "The remaining notes are on the crystal's structure and ground state.", "Without spin–orbit coupling, the gap in r²SCAN+rVV10 of a halide of Tl or Pb is typically about 10% too narrow.", "With spin–orbit coupling a gap in r²SCAN+rVV10 is usually too narrow, so it needn't be nearer the real one than the gap without."], "caution": "Some of these results are doubtful; see the notes after them.", "structure": {"cell": {"a": 19.602, "b": 4.376, "c": 9.07, "beta": 105.43}, "sites": [["Na", "4i", 0.3302, 0, 0.1645], ["Tl", "2a", 0, 0, 0], ["Tl", "4i", 0.3363, 0, 0.6707], ["Ga", "2c", 0, 0, 0.5], ["Br", "4i", 0.1664, 0, 0.6061], ["Br", "4i", 0.174, 0, 0.064], ["Br", "4i", 0.4867, 0, 0.2563]], "relaxed_in": "r²SCAN+rVV10", "starting_structure": "a calculated one from the Alexandria database"}, "values": {"sites": {"Na": {"Vzz_1e21_V_per_m2": 0.159, "asymmetry": 0.87, "isotope": "23Na", "quadrupole_coupling_size_MHz": 0.4, "highest_NQR_line_MHz": 0.224}, "Tl1": {"Vzz_1e21_V_per_m2": -5.55, "asymmetry": 0.94}, "Tl2": {"Vzz_1e21_V_per_m2": -3.92, "asymmetry": 0.62}, "Ga": {"Vzz_1e21_V_per_m2": 1.04, "asymmetry": 0.08, "isotope": "69Ga", "quadrupole_coupling_size_MHz": 4.29, "highest_NQR_line_MHz": 2.15}, "Br1": {"Vzz_1e21_V_per_m2": 3.24, "asymmetry": 0.47, "Vzz_axis": "along its bonds to Ga and Tl", "isotope": "79Br", "quadrupole_coupling_size_MHz": 24.2, "highest_NQR_line_MHz": 12.5}, "Br2": {"Vzz_1e21_V_per_m2": 1.84, "asymmetry": 0.35, "Vzz_axis": "at 61° to its shortest bond (to Na)", "isotope": "79Br", "quadrupole_coupling_size_MHz": 13.7, "highest_NQR_line_MHz": 7.0}, "Br3": {"Vzz_1e21_V_per_m2": -2.97, "asymmetry": 0.43, "Vzz_axis": "towards a neighbouring Na", "isotope": "79Br", "quadrupole_coupling_size_MHz": 22.2, "highest_NQR_line_MHz": 11.4}}}, "ground_state": {"method": "r²SCAN+rVV10", "program": "dft", "energy_above_hull_meV_per_atom": 65, "magnetic_order": "none"}, "notes_on_the_results": {"notes": ["By Löwdin's projections, Br1's p orbital along the axis of Vzz holds 1.77 electrons, and the two across it 1.85 each on average; Br2's p orbital along the axis of Vzz holds 1.83 electrons, and the two across it 1.86 each on average; Br3's p orbital along the axis of Vzz holds 1.85 electrons, and the two across it 1.77 each on average. These counts move charge from anions to cations, so they compare only between sites with like neighbours, and to about 0.03 electron. In our tests an imbalance of under 0.2 electron followed the gradient poorly.", "Where the asymmetry is near 1, Vzz's sign and axis say little."]}, "run_times": {"this_property": ["r²SCAN+rVV10 single point with electric field gradients (12 atoms, 108 k-points): 13 s on 16 vCPUs (Intel Xeon).", "r²SCAN+rVV10 single point (12 atoms, 108 k-points): 18 s on 16 vCPUs (Intel Xeon).", "Together these used 8.3 vCPU-minutes."]}}